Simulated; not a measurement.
{"formula": "V4Co5Sb5", "space_group": "I-4", "property": "surface energy and band edges", "of": {"face": "(3 1 2)", "terminations": ["Co, with V4Co3Sb4 at 0.17 Å beneath it as cut", "CoSb, with V4Co3Sb4 at 0.19 Å beneath it as cut"]}, "method": {"name": "r²SCAN on a slab", "program": "dft", "known_error": "In our r²SCAN tests on ten faces, ionisation energies were 0.8 eV too low on average and up to 1.7 (MgO and ZnO), and seven faces' affinities 0.4 eV off on average and up to 1.2; the surface energy is untested."}, "notes": ["The slab has no spin, so any moment that Co would take up at the face is left out.", "The band edges given are the crystal's own.", "The surface stress is rough: in our test on one face of a metal, it went from 0.8 to 1.9 N/m with the mesh and the thickness.", "The slab's two sides differ, so its energy and stress are their means, and any pair of numbers is in the order of the terminations.", "The slab is bare and stoichiometric. A learned potential (PET-OMat) chose its cut and starting positions, from which r²SCAN relaxed it, with its middle held. A reconstruction may have been missed.", "The values leave out spin–orbit coupling."], "caution": "Some of these results are doubtful; see the notes after them.", "values": {"mean_surface_energy_J_per_m2": 1.87, "ionisation_energy_eV": [4.79, 4.8], "electron_affinity_eV": [3.91, 3.92], "work_function_eV": [4.43, 4.44], "mean_tensile_surface_stress_averaged_over_directions_N_per_m": 1.5, "outer_atoms_move_out_from_slab_middle_A": [{"Co": -0.26}, {"Sb": 0.16, "Co": -0.31}]}, "structure": {"cell": {"a": 9.026, "c": 5.747}, "sites": [["V", "8g", 0.0972, 0.2005, 0.2585], ["Co", "2a", 0, 0, 0], ["Co", "8g", 0.1072, 0.7149, 0.473], ["Sb", "2c", 0, 0.5, 0.25], ["Sb", "8g", 0.0885, 0.2169, 0.7608]], "relaxed_in": "r²SCAN", "starting_structure": "a calculated one from the Open Quantum Materials Database", "slab": {"atoms": 126, "thickness_A": 18.2, "surface_cell": {"a": 7.0, "b": 16.67, "gamma": 82.1}}}, "ground_state": {"method": "r²SCAN", "program": "dft", "energy_above_hull_meV_per_atom": 0, "magnetic_order": "none"}, "notes_on_the_results": {"notes": ["The slab has no gap, because its faces have states of their own or charge passes between them. Moments or a larger reconstruction could open a gap and lower the energy.", "HSE06 wasn't run on this slab, and so gives no band edges, but it gives the crystal a gap of 1.34 eV.", "The cut breaks 13.8 V–Sb (2.83 to 3.01 Å), 8.7 Co–Sb (2.44 to 2.52 Å) and 6.9 V–Co (2.35 to 2.50 Å) bonds per nm², for the two new faces together.", "Another cut of this face gives 1.92 J/m², as the mean of its two sides.", "The remaining notes are on the crystal's structure and ground state.", "Without spin–orbit coupling, a narrow gap in r²SCAN of a compound of Sb, Te, Hg or Tl can be too wide as well as too narrow."]}, "run_times": {"this_property": ["The learned potential PET-OMat, first guess at the structure, which DFT may not use (14 atoms): 10 s on 4 vCPUs (AMD EPYC).", "The learned potential PET-OMat, screening and relaxations of candidate slabs, 3 runs (at most 128 atoms): from 48 s (1 face) to 7.0 min (14 faces) on 16 vCPUs, summing to 9.3 min.", "r²SCAN single point, 28 runs: from 23 s (28 atoms, 12 k-points, cell with vacuum) to 18 min (126 atoms, 32 k-points, cell with vacuum) on 16 vCPUs (Intel Xeon), summing to 2.2 h.", "r²SCAN single point (14 atoms, 150 k-points): 81 s on 4 vCPUs (Intel Xeon).", "r²SCAN relaxation in a fixed cell, 16 runs (cell with vacuum): from 56 s (28 atoms, 16 k-points, 6 steps) to 17 min (126 atoms, 18 k-points, 5 steps) on 16 vCPUs (Intel Xeon), summing to 1.9 h.", "HSE06 single point with band energies (14 atoms, 81 k-points, bands at 4 k-points): 69 s on 16 vCPUs (Intel Xeon).", "r²SCAN single point with band energies, 2 runs (14 atoms, bands at 1 k-point): 21 s (81 k-points) and 24 s (5×5×5 k-mesh) on 4 vCPUs (Intel Xeon).", "r²SCAN single point with band energies, 2 runs (84 atoms, 15 k-points, cell with vacuum): 4.8 min (bands at 18 k-points) and 11 min (bands at 17 k-points) on 16 vCPUs (Intel Xeon).", "HSE06 single point, 3 runs (cell with vacuum): from 2.3 min (28 atoms, 12 k-points) to 10 min (56 atoms, 6 k-points) on 16 vCPUs (Intel Xeon), summing to 22 min.", "Together these used 77 vCPU-hours.", "These runs were for 6 cuts of its faces together."]}}